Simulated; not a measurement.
{"formula": "RbTl3Pa2Se6", "space_group": "C2/m", "property": "magnetic ground state among collinear orders", "method": {"name": "r²SCAN+rVV10", "program": "dft", "known_error": "On compounds of Ce, Yb and the actinides in our tests, it told rightly whether a magnet has a net moment or is an antiferromagnet in 29 of 41, and gave moments to 30 of 43 that have no magnetic order. Its competing phases and elements may have used any of our builds. Put on one zero, their energies agreed within 0.13 meV per atom in nine of ten, but about one magnetic run in fifty ended in another state."}, "notes": ["The moments are spins alone, and a site's is that within a sphere whose radius is about 0.4 of its atom's shortest bond.", "The values with spin–orbit coupling rest on a further run, with no atom moved and the spins started along c. All the others leave it out.", "Few compounds of Pa have been made, so a missing competing phase is likelier than usual.", "A partly filled 5f shell has several states in r²SCAN, and a calculation can end in one that is up to 0.1 eV per atom above the lowest, with another gap and another ranking of the magnetic orders.", "The moments on protactinium are the spins alone, without the orbital moment, which opposes the spin and is usually as large or larger. The real moments on protactinium, and their order, may be quite different, or they may vanish.", "The fillings of the 5f orbitals in these states weren't compared, so some of the difference between them may not be a coupling of the spins.", "r²SCAN puts the filled 5f levels of protactinium too high and the empty ones too low, so the real gap may be much wider than r²SCAN's.", "The ground state's band edges weren't searched for again with spin–orbit coupling, so its gap with that may be too wide. The ground state's two gaps alone don't show whether spin–orbit coupling has inverted the bands.", "With spin–orbit coupling a gap in r²SCAN+rVV10 is usually too narrow, unless the bands are inverted, so it needn't be nearer the real one than the gap without."], "caution": "Some of these results are doubtful; see the notes after them.", "structure": {"cell": {"a": 19.741, "b": 4.317, "c": 9.184, "beta": 103.25}, "sites": [["Rb", "2a", 0, 0, 0], ["Tl", "2c", 0, 0, 0.5], ["Tl", "4i", 0.3453, 0, 0.1717], ["Pa", "4i", 0.3285, 0, 0.6679], ["Se", "4i", 0.1758, 0, 0.5557], ["Se", "4i", 0.1828, 0, 0.1285], ["Se", "4i", 0.468, 0, 0.7249]], "relaxed_in": "r²SCAN+rVV10", "starting_structure": "a calculated one from the Alexandria database"}, "values": {"magnetic_order": "antiferromagnetic", "kind_of_order_is_decided_in_this_method": true, "net_moment_μB_per_formula_unit": 0.0, "site_moments_μB": {"Pa": [0.94, -0.94]}, "with_spin_orbit": {"sizes_of_spin_moments_μB": {"Pa": 0.84}}, "without_it_on_the_same_k_points": {"sizes_of_spin_moments_μB": {"Pa": 0.94}}, "list_of_orders": [{"order": "the ground state's order (spins opposed in all of the Pa–Pa pairs at 4.21 Å, half at 4.36 Å, half at 7.82 Å and none at 8.08 Å)", "energy_meV_per_magnetic_atom": -31}, {"order": "spins opposed in all of the Pa–Pa pairs at 4.21 Å, half at 4.36 Å, half at 7.82 Å and all at 8.08 Å", "energy_meV_per_magnetic_atom": -31}, {"order": "spins opposed in none of the Pa–Pa pairs at 4.21 Å, none at 4.36 Å, all at 7.82 Å and all at 8.08 Å", "energy_meV_per_magnetic_atom": -0.4}, {"order": "spins opposed in none of the Pa–Pa pairs at 4.21 Å, none at 4.36 Å, all at 7.82 Å and none at 8.08 Å", "energy_meV_per_magnetic_atom": -0.2}, {"order": "parallel spins", "energy_meV_per_magnetic_atom": 0}]}, "ground_state": {"method": "r²SCAN+rVV10", "program": "dft", "energy_above_hull_meV_per_atom": 55}, "notes_on_the_results": {"notes": ["By their coarse meshes of k-points, the list's energies can be several meV off.", "Spins are opposed in all of the Pa–Pa pairs at 4.32 Å and in half at 4.41 Å. The spins form (110) layers 1.4 to 2.8 Å apart, two up and two down.", "This is the lowest state found from 11 collinear starts. The list's distances and energies, per Pa, are from rougher runs with fewer k-points, on the structure relaxed from parallel spins. With the two compared states relaxed and with the full k-points, this state lies 53 meV per Pa below parallel spins. The list leaves out further states, from +0.2 up. In the list, the states at −0.4, −0.2 and 0 are metals."]}}